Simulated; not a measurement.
{"film": "Mo3Si", "face": "Mo₃Si(110)", "precursor": "Mo((CH3)3CN)2(N(CH3)2)2", "co_reactants": ["Si2Cl6", "H2"], "about": "A calculated cycle of thermal atomic layer deposition (ALD), in growth on one face of the film itself, so it says nothing of nucleation on another material. Its values are calculated, and use a measurement only where they say so. The precursor and the process may never have been tried, and volatility wasn't calculated. * marks an adsorbed species, (g) a gas and (s) a solid. Formulas show which atoms are joined, and no multiple bonds.", "caveat": "In rev-vdW-DF2's tests of this slab with Cl, CO and an adatom, a finer k-mesh than the energies' moved an energy of adsorption by up to 0.008 eV (0.5%), a wider cell (where the site was the same) by 0.005 eV (0.3%), and more held layers by 0.05 eV (3.1%), where the percentages are of those energies' mean size.", "series": ["Thermal ALD on Mo₃Si(110) with Si2Cl6 and then H2, in which the metal's precursor changes", "Thermal ALD on Mo₃Si(110) from Mo((CH3)3CN)2(N(CH3)2)2, in which the co-reactant changes", "Thermal ALD from Mo((CH3)3CN)2(N(CH3)2)2 and Si2Cl6 and then H2, in which the film or its face changes"], "conditions": "Mo((CH3)3CN)2(N(CH3)2)2 at 10 Pa for 2 s, then Si2Cl6 at 100 Pa for 10 s, then H2 at 100 Pa for 10 s, each followed by 5 s in vacuum.", "method": {"slab": "The slab was cut from the crystal at rev-vdW-DF2's lattice (a = 4.891 Å), and is 6.7 Å thick, with its lowest 44% of atoms held and Si outermost. In rev-vdW-DF2 it had the lowest surface energy of 15 endings of 5 low-index faces that aren't polar, each in its smallest cell, at chemical potentials midway between those of the film's equilibria with its two neighbouring solids.", "dft": "Plane-wave PAW DFT in our DFT code. Each adsorbed fragment and each step was calculated alone on a slab about 11 to 14 Å wide. Learned potentials proposed poses and paths, and rev-vdW-DF2 gave the structures and the adsorbates' harmonic vibrations. r²SCAN+rVV10, optB88-vdW and RPBE are single points on those. optB88-vdW is close kin to rev-vdW-DF2, so their agreement shows little. RPBE has no dispersion, and can leave a molecule unbound on those structures, which acts as a false barrier to its landing, so its kinetics means little for bulky precursors.", "network": "The steps were listed by rule: the loss of each ligand, the scissions of small fragments, chosen transfers of H and of ligands, and the ways to volatile products. A step outside that list may be faster. A metal complex or silane that any of our cycles doses is taken only in the pose in which it lands, even where a step makes it on the face. Some have a form that is lower by 0.2 to about 2 eV, so such a step can be far too slow. A larger ligand breaks down only by the one or two routes that a rough search with the learned potential PET-MAD found easiest, and takes H in one order. That choice matters: for one Ru precursor, adding other cycles' carbon fragments cut the growth 7 to 600 times, and the precursor's own deposition thousands of times.", "rates": "Harmonic transition-state theory, on the adsorbates' own modes less a saddle's lowest, with those under 50 cm⁻¹ raised to that, and ideal gases with their full entropy. There's no tunnelling, and equivalent paths count once. Diffusion and a molecule's landing in its adsorbed state are assumed to have no barrier. An atom joins or leaves a solid, with no barrier, as a bare adatom. On a flat face a lone one usually lies well above the solid, so the last ligand may leave more easily at a real step or island. A metal atom can also do so with one of the face's O, as at a kink, and in a further run with one halogen. Either can give etching, which may or may not be real. Where DFT's layers of a compound film's own elements, or of Al or Zn, gather into islands, atoms also pass straight between those and the solids, which can speed etching as well as growth, though a step's values are a lone adatom's. Other atoms first have to leave theirs.", "simulation": "Our own mean-field rate equations, with 15 sites a nm² and nothing fitted to measurements, ran from the clean face for up to 100 cycles. Residues can go on building up for thousands, so even a growth that isn't marked as still changing may later fall, or stop. By-products never return, one with a metal, Si or B but no C or H leaves no faster than its vapour pressure in that functional allows (where it isn't also a reactant, and the calculated solids and 100 Pa of O2 can make it up; RPBE's is often many powers of ten above the others', and can give false etching), and the face keeps its structure. In a cycle, residues stay on top and block the face, and a solid that their chemical potentials favour is only noted. The precursor was also run by itself, on the steps that all its cycles on this face share, and once more with its metal's carbides, nitrides, oxides and phosphides free to grow and one atomic layer of the film within reach. Any carbon of its own can also become graphite, with no barrier, in a third such run, and in no other. In those three its own O, and its N except on a nitride, are crowded as its other fragments are. No other solid has a surface of its own, so the model can miss the growth of an oxide that ends a real window. The cycles ended sooner only where they repeated exactly, or were very slow to integrate. Any others are marked as still changing if their deposit varied by over 5% plus 0.005 atoms a nm² in the last 30, unless they swing. A swing's mean can depend on the time steps. The metal and each calculated compound of the film's two elements can grow, with no barrier to nucleation or to mixing, though a bare metal atom reaches a compound only through its pure solid, and one atomic layer of the earlier film can react in each cycle, or in the whole of a reactant's run by itself. Many windows rest on that depth. Si or B that nothing takes up stays adsorbed, so its dose limits itself by assumption. Bare foreign adatoms that are under 1e-20 a site name no solid, unless the face also holds islands of them, or bare carbon chains.", "crowding": "A fragment's binding weakens as in DFT's layers of it, or of one with the same two or more atoms other than H, and steeply beyond the densest, which a small cell can make too sharp for a large ligand. Any other, and NH3, is raised by the layer's spreading pressure times its van der Waals footprint, and if it's volatile by at most its binding. Any attraction in DFT's layers is left out, unless single atoms gather into islands. A gas with a calculated vapour pressure counts as volatile above 1e-4 Pa, a sharp switch that can itself start or stop the growth. Only this cycle's own layers lend their curves, so another cycle on this face may crowd the same fragment differently. A molecule that may lie on top of the layer takes almost no room, so one that evaporates slowly can pile up past a layer. A metal complex's saddle is raised as its reactants are, and any other by the mean of its two sides. There are no hydrogen bonds between unlike species, so NH3 and H2O are hindered too much. In 5678 of our rev-vdW-DF2 calculations of a fragment or a saddle in a layer of another, made after this rule was chosen, the mean rise was 0.52 eV, and 0.80 eV by this rule, whose mean error was 0.50 eV (77% of the rises' mean size). 40% of those layers were of O, CO, Cl or F, and 75% on pure metals. A full layer can jam, since a step's products need their whole size in it, which can give a false lack of growth. Growth can be very sensitive to those sizes: making one residue 7% smaller cut one cycle's a hundredfold, and giving fragments that differ only in H their own sizes, in place of one, moved some onsets by over 200 K, in several functionals alike. The model also assumes that H crowds only H, that bare metal atoms crowd only each other, that a co-reactant's own O, N, halogen, Si, B, Al or Zn species crowd only each other (but for O beside a halide or oxide precursor), and that all the rest crowd each other. In DFT's layers those groups do crowd each other. The assumption stands in for a real layer's defects and for reactions on top of it, so the groups' amounts can add up to more than a real face holds. One further run has a single group. Where a layer was calculated in two cells, and its lone fragment binds more strongly in the wider one than in the narrower, that gain is left out, as is any smaller repulsion."}, "checks_against_measurements": ["This model missed our pass mark against published processes (70% of each outcome right, and temperatures within 50 K, better than guessing their median and 75% in order). So did an earlier version, whose cases guided its changes. It ran at its own doses, on flat faces, and is fitted to no case, but wasn't built blind to any. Growth counted, self-limited or not, at any temperature that the paper tried, unless one foreign solid stayed favoured. The figures are rev-vdW-DF2's. Its new cases are too few for a pass. Of 6 processes that grew the metal, it grew it in 3, but all of those are just old cases with one more dose. In 6 that grew an oxide or a nitride, it grew no metal, but nothing else either. For 7 precursors, its temperatures of decomposition were a mean 219 K from the published ones (42% of the absolute temperature; +162 K with its sign), or 120 K (23%; +40 K) if their carbon can become graphite, against 85 K for guessing their median. Many of the published ones are only upper bounds, and one is disputed. On the old cases, which are no test of the changes, it grew the metal in 19 of the 24 that did (RPBE in 4, and rev-vdW-DF2 in 2 if every adsorbate crowds every other), and wrongly in 3 of the 11 that didn't. It was off by 78 K (16%; +58 K) in 18 lowest reported temperatures of growth, against 47 K for guessing, and by 267 K (50%; +255 K) in 8 of decomposition, or 126 K (24%; +37 K) with graphite, against 86 K. Temperatures outside 50 to 650 °C count as those ends, and without graphite 9 of the 15 precursors didn't decompose below 650 °C. Most of the processes that grew the metal burn the ligands of Ru, Rh or Ir, and none confirms the model's growth from a chloride, or of a silicide or an aluminide.", "Against the tabulated enthalpies of 26 whole reactions of 12 precursors (halides, carbonyls and RuO₄), for each molecule of precursor, the mean absolute error was 1.57 eV (47% of the mean size) in rev-vdW-DF2, 1.59 (47%) in r²SCAN+rVV10, 1.94 (57%) in optB88-vdW and 1.76 (52%) in RPBE. Every one was too far uphill in every method, so the methods' spread doesn't show this error. VASP repeated three of them in all but RPBE, and was a further 0.05 to 0.36 eV uphill (2% to 13% of the error). In rev-vdW-DF2, 93 differences between them of over 0.3 eV (5.1 on average) were 15% off, and 95% had the right sign. So rev-vdW-DF2 missed our pass mark (0.5 eV and 15%). For 3 that burn two precursors' ligands, the mean absolute error was 5.53 eV (8.9% of the mean size) in rev-vdW-DF2, 4.46 (7.1%) in r²SCAN+rVV10, 5.67 (9.1%) in optB88-vdW and 4.88 (7.8%) in RPBE. So rev-vdW-DF2 missed our pass mark (the same).", "Against 15 barriers of small molecules on Ru, Rh, Ir and NiAl, derived from measurements (three are those of functionals that match molecular beams, one of them RPBE), the mean absolute error was 0.41 eV (46% of the mean size) in rev-vdW-DF2, 0.50 (55%) in r²SCAN+rVV10, 0.35 (39%) in optB88-vdW and 0.16 (18%) in RPBE. On average rev-vdW-DF2 put the 7 from the gas 0.56 eV (77%) too low, the 5 splittings on the surface 0.29 eV (31%) too low and the 3 recombinations 0.28 eV (22%) too high. In rev-vdW-DF2, 29 differences between them of over 0.2 eV (0.87 on average) were 58% off, and 86% had the right sign. So rev-vdW-DF2 missed our pass mark (0.2 eV and 25%, with differences under 50% off and 85% right in sign). RPBE met it. Trends between faces are barely tested. No measured case had a halogen, a precursor or a large ligand, or was on Mo or a silicide.", "Against 9 binding energies of H, O and small molecules on Ru, Rh and Ir, derived from measurements, the mean absolute error was 0.33 eV (29% of the mean size) in rev-vdW-DF2, 0.49 (43%) in r²SCAN+rVV10, 0.33 (29%) in optB88-vdW and 0.29 (25%) in RPBE. In rev-vdW-DF2, all of them were too strong. RPBE's error is mostly that of NH₃ and two alkanes, which it binds too weakly or not at all. In rev-vdW-DF2, 7 differences between them of over 0.2 eV (0.61 on average) were 25% off, and 100% had the right sign. So rev-vdW-DF2 missed our pass mark (0.2 eV and 25%, with differences under 50% off and 85% right in sign). Trends between faces are barely tested. No measured case had a halogen, a precursor or a large ligand, or was on Mo or a compound."], "this_network": {"fragments": 104, "steps": {"with a saddle": 154, "with no saddle on their lowest proposed path": 1, "with an estimated top": 2, "dropped, since a fragment of theirs falls apart by itself": 1}, "layers": 19}, "how_steps_are_given": "Each functional's list is the reaction energy and the barrier (electronic, in eV), and log10 of the rate constant per second at 200, 300 and 400 °C. All are for the bare face, and count from reactants that lie apart, so crowding changes them. A rate is the constant times each reactant's coverage, and a landing's is for one site at its dose's pressure. The bonds and the prefactor are rev-vdW-DF2's, and the prefactor goes with the electronic barrier at 300 °C. The lists of fastest steps rank only scissions, chosen transfers and desorption, and not additions or most other reverse steps, which may be faster.", "cycle": {"simulation": "rev-vdW-DF2's at 275 °C", "outcome": "self-limited growth, off the film's composition, with solid Si3N4 favoured; the precursor by itself deposits more if its residues can form MoN", "its last cycle's balance for each Mo atom, to two figures, without traces but with side reactions, which an endless supply of gas can make huge": "Mo((CH3)3CN)2(N(CH3)2)2(g) + 1.8 Si2Cl6(g) → 0.059 Mo5Si3(s) + 0.71 MoSi2(s) + 1.9 SiCl4(g) + 2 CH3C(CH2)CH3(g) + 1.1 CH3NCH2(g) + 0.048 SiCl2(g) + 1.7 HCN(g) + 1.9 H2(g) + 0.59 N2(g) + 2.9 HCl(g)", "route": "One closed route along that cycle's net flows, for one unit of MoSi2. Others run beside it, so its net reaction needn't be the balance. On balance this route takes up no H2.", "net": {"reaction": "Mo((CH3)3CN)2(N(CH3)2)2(g) + 4 Si2Cl6(g) → MoSi2(s) + 6 SiCl4(g) + 2 CH3C(CH2)CH3(g) + 4 HCN(g) + 5 H2(g)", "electronic energy, and free energy at 200, 300 and 400 °C with each gas at 1 bar, in eV": {"rev-vdW-DF2": [7.15, -2.19, -3.8, -5.41], "r²SCAN+rVV10": [7.64, -1.7, -3.31, -4.92], "optB88-vdW": [7.53, -1.81, -3.42, -5.03], "RPBE": [5.32, -4.02, -5.63, -7.24]}, "agreement": "The functionals agree on the sign at 300 °C, where they differ by up to 2.32 eV, or 57% of its mean size.", "by_other_methods": {"about": "Enthalpy at 298 K, partly from measurement. The gases and the solid's free atoms are in each method, in Gaussians, with rev-vdW-DF2's vibrations. The atoms condense by their elements' measured enthalpies of sublimation (CRC Handbook, 2000), and a compound forms from its elements in rev-vdW-DF2. It has no spin–orbit coupling, whose lowering of a heavy atom would put deposition further downhill. No rate or simulation uses it. Against the tabulated enthalpies of 12 reductions of gaseous halides and oxides by H₂, the mean absolute error was 0.46 eV (20% of the mean size) in ωB97M-V, 0.55 (23%) in ωB97M(2) and 0.35 (15%) in CCSD(T). So ωB97M-V missed our pass mark (0.5 eV and 15%). On the 26 reactions by which the slabs' methods were checked, the mean absolute error was 0.72 eV (21% of the mean size) in ωB97M-V, 0.85 (25%) in ωB97M(2) and 0.32 (9.4%) in CCSD(T). On the 3 that burn ligands, the mean absolute error was 1.68 eV (2.7% of the mean size) in ωB97M-V, 1.68 (2.7%) in ωB97M(2) and 0.32 (2.1%) in CCSD(T) (on the 1 that gave a value). No scored case had Rh or Ir.", "enthalpy_at_25_°C_eV": {"ωB97M-V": 3.55, "ωB97M(2)": 4.17}}}, "doses": [{"dose": "Mo((CH3)3CN)2(N(CH3)2)2", "sum": "3/7 MoSi2(s) + Mo((CH3)3CN)2(N(CH3)2)2(g) → 2/7 Mo5Si3(s) + 2 CH3C(CH2)CH3(g) + 2 HCN(g) + 6 H2(g) + C2* + 2 N*", "steps": [{"step": "Mo((CH3)3CN)2(N(CH3)2)2(g) → Mo((CH3)3CN)2(N(CH3)2)2*", "rev-vdW-DF2": [-3.22, 0.0, 3.7, 3.6, 3.6], "r²SCAN+rVV10": [-3.54, 0.0, 3.7, 3.6, 3.6], "optB88-vdW": [-3.31, 0.0, 3.7, 3.6, 3.6], "RPBE": [0.46, 0.46, -12.9, -11.8, -11.1]}, {"step": "Mo((CH3)3CN)2(N(CH3)2)2* → Mo((CH3)3CN)2(N(CH3)2)* + N(CH3)2*", "rev-vdW-DF2": [-0.65, 4.1, 5.8, 6.9], "r²SCAN+rVV10": [-0.68, 1.03, 2.2, 4.1, 5.5], "optB88-vdW": [-0.58, 0.79, 4.8, 6.3, 7.3], "RPBE": [-1.28, 0.41, 8.8, 9.6, 10.1], "log10_prefactor": 13.2}, {"step": "Mo((CH3)3CN)2(N(CH3)2)* → Mo((CH3)3CN)2* + N(CH3)2*", "rev-vdW-DF2": [-0.57, 0.49, 7.8, 8.6, 9.2], "r²SCAN+rVV10": [-0.5, 0.5, 7.6, 8.5, 9.1], "optB88-vdW": [-0.53, 0.55, 7.1, 8.1, 8.8], "RPBE": [-0.55, 0.84, 4.0, 5.5, 6.6], "log10_prefactor": 12.9}, {"step": "Mo((CH3)3CN)2* → Mo(CH3C(CH2)(CH3)N)((CH3)3CN)* + H*", "rev-vdW-DF2": [0.49, 0.99, 3.2, 4.8, 6.0], "r²SCAN+rVV10": [0.48, 1.06, 2.5, 4.2, 5.5], "optB88-vdW": [0.67, 1.11, 2.0, 3.8, 5.1], "RPBE": [0.77, 1.13, 1.8, 3.6, 4.9], "log10_prefactor": 13.6}, {"step": "Mo(CH3C(CH2)(CH3)N)((CH3)3CN)* → Mo((CH3)3CN)* + CH3C(CH2)(CH3)N*", "rev-vdW-DF2": [0.03, 0.96, 3.1, 4.9, 6.2], "r²SCAN+rVV10": [0.0, 1.02, 2.4, 4.3, 5.7], "optB88-vdW": [0.05, 0.92, 3.5, 5.3, 6.5], "RPBE": [0.24, 0.92, 3.5, 5.3, 6.5], "log10_prefactor": 13.3}, {"step": "Mo((CH3)3CN)* → Mo(CH3C(CH2)(CH3)N)* + H*", "rev-vdW-DF2": [0.54, 0.83, 5.3, 6.7, 7.6], "r²SCAN+rVV10": [0.55, 0.92, 4.4, 5.9, 6.9], "optB88-vdW": [0.66, 0.88, 4.8, 6.2, 7.2], "RPBE": [0.84, 4.2, 5.6, 6.6], "log10_prefactor": 13.9}, {"step": "Mo(CH3C(CH2)(CH3)N)* → Mo* + CH3C(CH2)(CH3)N*", "rev-vdW-DF2": [0.16, 0.8, 4.2, 5.8, 6.9], "r²SCAN+rVV10": [0.3, 0.94, 2.7, 4.5, 5.8], "optB88-vdW": [0.12, 0.72, 5.0, 6.4, 7.4], "RPBE": [0.05, 0.74, 4.9, 6.3, 7.3], "log10_prefactor": 12.8}, {"step": "CH3C(CH2)(CH3)N* → CH3C(CH2)CH3* + N*", "times": "2", "rev-vdW-DF2": [1.01, 1.09, 2.9, 4.9, 6.3], "r²SCAN+rVV10": [1.1, 1.17, 2.0, 4.2, 5.7], "optB88-vdW": [0.9, 1.02, 3.6, 5.5, 6.8], "RPBE": [0.75, 0.87, 5.3, 6.9, 8.0], "log10_prefactor": 14.5}, {"step": "CH3C(CH2)CH3* → CH3C(CH2)CH3(g)", "times": "2", "rev-vdW-DF2": [0.59, 0.59, 10.5, 11.4, 12.1], "r²SCAN+rVV10": [0.65, 0.65, 9.9, 10.9, 11.6], "optB88-vdW": [0.66, 0.66, 9.9, 10.9, 11.6], "RPBE": [-0.22, 0.0, 13.0, 13.1, 13.1], "log10_prefactor": 16.7}, {"step": "N(CH3)2* → CH3NCH2* + H*", "times": "2", "rev-vdW-DF2": [0.37, 0.94, 4.1, 5.6, 6.6], "r²SCAN+rVV10": [0.41, 1.01, 3.3, 5.0, 6.1], "optB88-vdW": [0.44, 1.02, 3.2, 4.9, 6.1], "RPBE": [0.55, 1.06, 2.8, 4.6, 5.8], "log10_prefactor": 13.9}, {"step": "CH3NCH2* → CH3NCH* + H*", "times": "2", "rev-vdW-DF2": [0.36, 0.78, 6.8, 8.0, 8.9], "r²SCAN+rVV10": [0.35, 0.82, 6.3, 7.6, 8.5], "optB88-vdW": [0.46, 0.79, 6.6, 7.9, 8.8], "RPBE": [0.46, 0.74, 7.2, 8.3, 9.2], "log10_prefactor": 14.9}, {"step": "CH3NCH* → CH3N* + CH*", "times": "2", "rev-vdW-DF2": [-0.22, 0.93, 4.1, 5.8, 6.9], "r²SCAN+rVV10": [-0.17, 0.96, 3.8, 5.5, 6.7], "optB88-vdW": [-0.24, 0.92, 4.2, 5.8, 7.0], "RPBE": [-0.2, 0.94, 4.0, 5.7, 6.9], "log10_prefactor": 13.9}, {"step": "CH3N* → CH2N* + H*", "times": "2", "rev-vdW-DF2": [0.51, 0.88, 4.5, 5.9, 6.9], "r²SCAN+rVV10": [0.52, 0.89, 4.4, 5.8, 6.8], "optB88-vdW": [0.59, 0.96, 3.7, 5.2, 6.3], "RPBE": [0.68, 1.0, 3.2, 4.9, 6.0], "log10_prefactor": 13.7}, {"step": "CH2N* → HCN* + H*", "times": "2", "rev-vdW-DF2": [0.6, 1.15, 2.4, 4.3, 5.6], "r²SCAN+rVV10": [0.6, 1.17, 2.2, 4.1, 5.5], "optB88-vdW": [0.71, 1.25, 1.4, 3.5, 4.9], "RPBE": [0.82, 1.22, 1.6, 3.7, 5.1], "log10_prefactor": 14.4}, {"step": "HCN* → HCN(g)", "times": "2", "rev-vdW-DF2": [1.54, 1.54, 1.4, 4.2, 6.1], "r²SCAN+rVV10": [1.59, 1.59, 0.9, 3.8, 5.8], "optB88-vdW": [1.44, 1.44, 2.5, 5.1, 6.9], "RPBE": [0.67, 0.67, 10.7, 11.9, 12.7], "log10_prefactor": 17.8}, {"step": "2 CH* → C2H2*", "rev-vdW-DF2": [-0.38, 0.58, 6.7, 7.8, 8.6], "r²SCAN+rVV10": [-0.45, 0.61, 6.4, 7.6, 8.4], "optB88-vdW": [-0.4, 0.62, 6.4, 7.6, 8.4], "RPBE": [-0.45, 0.59, 6.7, 7.8, 8.6], "log10_prefactor": 13.0}, {"step": "C2H2* → CHC* + H*", "rev-vdW-DF2": [0.52, 0.79, 5.9, 7.2, 8.1], "r²SCAN+rVV10": [0.54, 0.88, 5.0, 6.4, 7.4], "optB88-vdW": [0.61, 0.86, 5.1, 6.5, 7.5], "RPBE": [0.75, 1.02, 3.5, 5.2, 6.4], "log10_prefactor": 14.1}, {"step": "CHC* → C2* + H*", "rev-vdW-DF2": [0.51, 0.95, 4.4, 6.0, 7.1], "r²SCAN+rVV10": [0.48, 0.99, 4.0, 5.6, 6.8], "optB88-vdW": [0.56, 0.98, 4.1, 5.7, 6.9], "RPBE": [0.61, 1.02, 3.7, 5.4, 6.6], "log10_prefactor": 14.3}, {"step": "2 H* → H2*", "times": "6", "rev-vdW-DF2": [-0.2, 0.04, 13.0, 13.1, 13.1], "r²SCAN+rVV10": [-0.16, 0.1, 13.0, 13.1, 13.1], "optB88-vdW": [-0.27, 0.0, 13.0, 13.1, 13.1], "RPBE": [-0.3, 0.0, 13.0, 13.1, 13.1], "log10_prefactor": 13.4}, {"step": "H2* → H2(g)", "times": "6", "rev-vdW-DF2": [0.38, 0.38, 11.6, 12.2, 12.5], "r²SCAN+rVV10": [0.45, 0.45, 10.9, 11.5, 12.0], "optB88-vdW": [0.32, 0.32, 12.2, 12.6, 12.9], "RPBE": [0.16, 0.16, 13.0, 13.1, 13.1], "log10_prefactor": 15.5}, {"step": "Mo* → Mo(s)", "reaction_energy_eV": {"rev-vdW-DF2": -1.19, "r²SCAN+rVV10": -1.27, "optB88-vdW": -1.19, "RPBE": -1.09}}, {"step": "5/7 MoSi2(s) → 1/7 Mo5Si3(s) + Si*", "times": "3/5", "reaction_energy_eV": {"rev-vdW-DF2": 0.2, "r²SCAN+rVV10": 0.25, "optB88-vdW": 0.17, "RPBE": 0.26}}, {"step": "5/3 Mo(s) + Si* → 1/3 Mo5Si3(s)", "times": "3/5", "reaction_energy_eV": {"rev-vdW-DF2": -0.64, "r²SCAN+rVV10": -0.76, "optB88-vdW": -0.61, "RPBE": -0.73}}]}, {"dose": "Si2Cl6", "sum": "2/7 Mo5Si3(s) + 4 Si2Cl6(g) → 10/7 MoSi2(s) + 6 SiCl4(g)", "steps": [{"step": "Si2Cl6(g) → Si2Cl6*", "times": "4", "rev-vdW-DF2": [-0.66, 0.0, 4.7, 4.7, 4.6], "r²SCAN+rVV10": [-0.71, 0.0, 4.7, 4.7, 4.6], "optB88-vdW": [-0.74, 0.0, 4.7, 4.7, 4.6], "RPBE": [0.93, 0.93, -10.2, -8.2, -6.8]}, {"step": "Si2Cl6* → 2 SiCl3*", "times": "4", "note": "Its top isn't a converged saddle, but is held where a learned potential's was.", "rev-vdW-DF2": [-2.06, 0.08, 12.7, 12.8, 12.9], "r²SCAN+rVV10": [-1.88, 0.56, 7.5, 8.5, 9.2], "optB88-vdW": [-2.0, 0.24, 10.9, 11.3, 11.6], "RPBE": [-2.04, 0.69, 6.2, 7.4, 8.3], "log10_prefactor": 13.5}, {"step": "SiCl3* → SiCl2* + Cl*", "times": "2", "rev-vdW-DF2": [0.09, 0.33, 9.5, 10.1, 10.6], "r²SCAN+rVV10": [0.09, 0.42, 8.7, 9.4, 10.0], "optB88-vdW": [0.14, 0.35, 9.3, 10.0, 10.4], "RPBE": [0.15, 0.45, 8.3, 9.2, 9.7], "log10_prefactor": 13.1}, {"step": "SiCl2* → SiCl* + Cl*", "times": "2", "rev-vdW-DF2": [0.01, 0.42, 8.3, 9.1, 9.6], "r²SCAN+rVV10": [-0.02, 0.46, 7.8, 8.7, 9.3], "optB88-vdW": [0.05, 0.44, 8.1, 8.9, 9.5], "RPBE": [-0.03, 0.31, 9.5, 10.0, 10.4], "log10_prefactor": 12.7}, {"step": "SiCl* → Cl* + Si*", "times": "2", "rev-vdW-DF2": [-0.14, 0.24, 10.0, 10.4, 10.7], "r²SCAN+rVV10": [-0.07, 0.36, 8.7, 9.3, 9.8], "optB88-vdW": [-0.07, 0.27, 9.6, 10.1, 10.5], "RPBE": [0.12, 0.39, 8.4, 9.1, 9.6], "log10_prefactor": 12.5}, {"step": "SiCl3* + Cl* → SiCl4*", "times": "6", "note": "Its top is the highest of several saddles.", "rev-vdW-DF2": [1.21, 1.47, -3.3, -0.5, 1.4], "r²SCAN+rVV10": [1.04, 1.39, -2.5, 0.1, 2.0], "optB88-vdW": [1.14, 1.47, -3.3, -0.5, 1.4], "RPBE": [0.78, 1.41, -2.6, 0.0, 1.9], "log10_prefactor": 12.4}, {"step": "SiCl4* → SiCl4(g)", "times": "6", "rev-vdW-DF2": [0.43, 0.43, 11.7, 12.3, 12.7], "r²SCAN+rVV10": [0.47, 0.47, 11.3, 11.9, 12.4], "optB88-vdW": [0.54, 0.54, 10.6, 11.3, 11.9], "RPBE": [-0.3, 0.0, 13.0, 13.1, 13.1], "log10_prefactor": 16.1}, {"step": "1/7 Mo5Si3(s) + Si* → 5/7 MoSi2(s)", "times": "2", "reaction_energy_eV": {"rev-vdW-DF2": -0.2, "r²SCAN+rVV10": -0.25, "optB88-vdW": -0.17, "RPBE": -0.26}}]}, {"dose": "H2", "sum": "H2(g) + C2* + 2 N* → 2 HCN(g)", "steps": [{"step": "H2(g) → H2*", "rev-vdW-DF2": [-0.38, 0.0, 5.8, 5.7, 5.7], "r²SCAN+rVV10": [-0.45, 0.0, 5.8, 5.7, 5.7], "optB88-vdW": [-0.32, 0.0, 5.8, 5.7, 5.7], "RPBE": [-0.16, 0.0, 4.8, 4.7, 4.7]}, {"step": "H2* → 2 H*", "rev-vdW-DF2": [0.2, 0.24, 10.7, 11.1, 11.3], "r²SCAN+rVV10": [0.16, 0.26, 11.1, 11.4, 11.6], "optB88-vdW": [0.27, 0.27, 9.9, 10.4, 10.7], "RPBE": [0.3, 0.3, 9.7, 10.2, 10.6], "log10_prefactor": 13.2}, {"step": "C2* + H* → CHC*", "rev-vdW-DF2": [-0.51, 0.44, 8.7, 9.5, 10.1], "r²SCAN+rVV10": [-0.48, 0.51, 7.9, 8.9, 9.5], "optB88-vdW": [-0.56, 0.42, 8.9, 9.6, 10.2], "RPBE": [-0.61, 0.41, 9.1, 9.8, 10.3], "log10_prefactor": 13.4}, {"step": "CHC* + H* → C2H2*", "rev-vdW-DF2": [-0.52, 0.27, 10.6, 11.1, 11.4], "r²SCAN+rVV10": [-0.54, 0.34, 9.9, 10.5, 10.9], "optB88-vdW": [-0.61, 0.26, 10.8, 11.2, 11.5], "RPBE": [-0.75, 0.27, 10.6, 11.1, 11.5], "log10_prefactor": 13.5}, {"step": "C2H2* → 2 CH*", "rev-vdW-DF2": [0.38, 0.96, 3.9, 5.6, 6.8], "r²SCAN+rVV10": [0.45, 1.06, 2.8, 4.7, 6.0], "optB88-vdW": [0.4, 1.02, 3.3, 5.1, 6.4], "RPBE": [0.45, 1.04, 3.1, 4.9, 6.2], "log10_prefactor": 14.1}, {"step": "CH* + N* → HCN*", "times": "2", "rev-vdW-DF2": [-0.1, 0.79, 4.2, 5.7, 6.7], "r²SCAN+rVV10": [-0.15, 0.81, 4.0, 5.6, 6.6], "optB88-vdW": [-0.05, 0.81, 4.0, 5.5, 6.6], "RPBE": [0.01, 0.93, 2.7, 4.5, 5.7], "log10_prefactor": 12.6}, {"step": "HCN* → HCN(g)", "times": "2", "values": "as above"}]}]}, "competing_reactions": {"fastest_steps_of_each_reactant_and_ligand": {"Mo((CH3)3CN)2(N(CH3)2)2*": [{"step": "Mo((CH3)3CN)2(N(CH3)2)2* → Mo((CH3)3CN)2(CH3NCH2)(N(CH3)2)* + H*", "rev-vdW-DF2": [0.41, 0.92, 4.3, 5.9, 6.9], "r²SCAN+rVV10": [0.53, 1.04, 3.0, 4.7, 6.0], "optB88-vdW": [0.48, 0.99, 3.5, 5.2, 6.4], "RPBE": [0.16, 0.63, 7.3, 8.3, 9.1], "log10_prefactor": 13.9}, {"step": "Mo((CH3)3CN)2(N(CH3)2)2* → Mo((CH3)3CN)2(N(CH3)2)* + N(CH3)2*", "values": "as above"}, {"step": "Mo((CH3)3CN)2(N(CH3)2)2* + H* → Mo((CH3)3CN)2(N(CH3)2)* + HN(CH3)2*", "rev-vdW-DF2": [-0.86, 1.26, 1.4, 3.7, 5.3], "r²SCAN+rVV10": [-0.92, 1.41, -0.2, 2.4, 4.2], "optB88-vdW": [-0.86, 1.3, 1.0, 3.3, 5.0], "RPBE": [-1.69, 0.8, 6.3, 7.7, 8.8], "log10_prefactor": 14.8}, {"step": "Mo((CH3)3CN)2(N(CH3)2)2* → Mo((CH3)3CN)2(N(CH3)2)2(g)", "rev-vdW-DF2": [3.22, 3.22, -9.7, -3.8, 0.3], "r²SCAN+rVV10": [3.54, 3.54, -13.0, -6.6, -2.1], "optB88-vdW": [3.31, 3.31, -10.6, -4.6, -0.4], "RPBE": [-0.46, 0.0, 13.0, 13.1, 13.1], "log10_prefactor": 24.5}], "Si2Cl6*": [{"step": "Si2Cl6* → 2 SiCl3*", "values": "as above"}, {"step": "Si2Cl6* → SiCl2SiCl3* + Cl*", "note": "Its top is the highest of several saddles.", "rev-vdW-DF2": [-1.39, 0.02, 11.9, 12.0, 12.0], "r²SCAN+rVV10": [-1.23, 0.07, 11.5, 11.6, 11.7], "optB88-vdW": [-1.33, 0.05, 11.6, 11.7, 11.8], "RPBE": [-1.27, 0.13, 10.8, 11.1, 11.2], "log10_prefactor": 12.2}, {"step": "Si2Cl6* → Si2Cl6(g)", "rev-vdW-DF2": [0.66, 0.66, 10.9, 11.9, 12.6], "r²SCAN+rVV10": [0.71, 0.71, 10.4, 11.5, 12.3], "optB88-vdW": [0.74, 0.74, 10.0, 11.2, 12.0], "RPBE": [-0.93, 0.0, 13.0, 13.1, 13.1], "log10_prefactor": 17.7}], "H2*": [{"step": "H2* → H2(g)", "values": "as above"}, {"step": "H2* → 2 H*", "values": "as above"}], "(CH3)3CN*": [{"step": "(CH3)3CN* → CH3C(CH2)(CH3)N* + H*", "rev-vdW-DF2": [0.27, 1.34, -0.4, 1.8, 3.4], "r²SCAN+rVV10": [0.25, 1.39, -1.0, 1.4, 3.0], "optB88-vdW": [0.37, 1.42, -1.3, 1.1, 2.8], "RPBE": [0.46, 1.47, -1.8, 0.7, 2.4], "log10_prefactor": 13.6}], "N(CH3)2*": [{"step": "N(CH3)2* → CH3NCH2* + H*", "values": "as above"}]}, "the_precursor_alone": {"about": "One dose and purge of the precursor on the clean face at 400 °C, in rev-vdW-DF2's simulation.", "gases_given_off_less_taken_up_per_nm2": {"H2(g)": 290, "CH3C(CH2)CH3(g)": 190, "HCN(g)": 140, "CH3NCH2(g)": 120, "Mo((CH3)3CN)2(N(CH3)2)2(g)": -94, "N2(g)": 59, "CH3CCH(g)": 0.0078}, "left_on_each_nm2": {"C2*": 1.5, "N*": 0.71, "C*": 0.075}, "one_of_its_routes": "Mo((CH3)3CN)2(N(CH3)2)2(g) → Mo(s) + 2 CH3C(CH2)CH3(g) + 2 CH3NCH2(g) + 2 H2(g) + N2(g)", "steps": [{"step": "Mo((CH3)3CN)2(N(CH3)2)2(g) → Mo((CH3)3CN)2(N(CH3)2)2*", "values": "as above"}, {"step": "Mo((CH3)3CN)2(N(CH3)2)2* → Mo((CH3)3CN)2(CH3NCH2)(N(CH3)2)* + H*", "values": "as above"}, {"step": "Mo((CH3)3CN)2(CH3NCH2)(N(CH3)2)* → Mo((CH3)3CN)2(N(CH3)2)* + CH3NCH2*", "rev-vdW-DF2": [-0.69, 0.36, 9.4, 10.1, 10.5], "r²SCAN+rVV10": [-0.8, 0.38, 9.2, 9.9, 10.4], "optB88-vdW": [-0.61, 0.37, 9.4, 10.0, 10.5], "RPBE": [-0.89, 0.3, 10.1, 10.7, 11.0], "log10_prefactor": 13.3}, {"step": "Mo((CH3)3CN)2(N(CH3)2)* → Mo((CH3)3CN)2* + N(CH3)2*", "values": "as above"}, {"step": "Mo((CH3)3CN)2* → Mo(CH3C(CH2)(CH3)N)((CH3)3CN)* + H*", "values": "as above"}, {"step": "Mo(CH3C(CH2)(CH3)N)((CH3)3CN)* → Mo((CH3)3CN)* + CH3C(CH2)(CH3)N*", "values": "as above"}, {"step": "Mo((CH3)3CN)* → Mo(CH3C(CH2)(CH3)N)* + H*", "values": "as above"}, {"step": "Mo(CH3C(CH2)(CH3)N)* → Mo* + CH3C(CH2)(CH3)N*", "values": "as above"}, {"step": "CH3C(CH2)(CH3)N* → CH3C(CH2)CH3* + N*", "times": "2", "values": "as above"}, {"step": "CH3C(CH2)CH3* → CH3C(CH2)CH3(g)", "times": "2", "values": "as above"}, {"step": "N(CH3)2* → CH3NCH2* + H*", "values": "as above"}, {"step": "CH3NCH2* → CH3NCH2(g)", "times": "2", "rev-vdW-DF2": [1.68, 1.68, 1.1, 4.0, 6.1], "r²SCAN+rVV10": [1.74, 1.74, 0.4, 3.5, 5.6], "optB88-vdW": [1.66, 1.66, 1.2, 4.1, 6.2], "RPBE": [0.68, 0.68, 11.7, 12.8, 13.1], "log10_prefactor": 18.8}, {"step": "2 H* → H2*", "times": "2", "values": "as above"}, {"step": "H2* → H2(g)", "times": "2", "values": "as above"}, {"step": "2 N* → N2*", "rev-vdW-DF2": [0.1, 1.23, -0.1, 2.2, 3.8], "r²SCAN+rVV10": [0.01, 1.28, -0.7, 1.7, 3.4], "optB88-vdW": [0.12, 1.29, -0.7, 1.7, 3.4], "RPBE": [-0.29, 1.35, -1.4, 1.1, 2.9], "log10_prefactor": 13.0}, {"step": "N2* → N2(g)", "rev-vdW-DF2": [0.64, 0.64, 9.3, 10.3, 11.0], "r²SCAN+rVV10": [0.63, 0.63, 9.4, 10.4, 11.1], "optB88-vdW": [0.64, 0.64, 9.3, 10.3, 11.0], "RPBE": [0.2, 0.2, 13.0, 13.1, 13.1], "log10_prefactor": 15.9}, {"step": "Mo* → Mo(s)", "values": "as above"}]}, "by_thermodynamics": {"about": "Each reactant's most favourable overall reaction by itself or with the film, whatever its rate, among the calculated solids and this network's gases, by rev-vdW-DF2's free energy at 300 °C.", "Mo((CH3)3CN)2(N(CH3)2)2": {"reaction": "27/2 Mo3Si(s) + Mo((CH3)3CN)2(N(CH3)2)2(g) → 7/2 Mo5Si3(s) + Si3N4(s) + 12 Mo2C(s) + 15 H2(g)", "electronic energy, and free energy at 200, 300 and 400 °C with each gas at 1 bar, in eV": {"rev-vdW-DF2": [-3.85, -14.81, -16.38, -17.98], "r²SCAN+rVV10": [-1.85, -12.81, -14.37, -15.98], "optB88-vdW": [-4.35, -15.3, -16.87, -18.48], "RPBE": [0.75, -10.21, -11.78, -13.39]}, "agreement": "The functionals agree on the sign at 300 °C, where they differ by up to 5.09 eV, or 34% of its mean size."}, "Si2Cl6": {"reaction": "5/8 Mo3Si(s) + Si2Cl6(g) → 3/8 Mo5Si3(s) + 3/2 SiCl4(g)", "electronic energy, and free energy at 200, 300 and 400 °C with each gas at 1 bar, in eV": {"rev-vdW-DF2": [-0.46, -0.73, -0.78, -0.82], "r²SCAN+rVV10": [-0.54, -0.81, -0.86, -0.91], "optB88-vdW": [-0.35, -0.62, -0.67, -0.72], "RPBE": [-0.49, -0.76, -0.81, -0.86]}, "agreement": "The functionals agree on the sign at 300 °C, where they differ by up to 0.19 eV, or 24% of its mean size."}, "H2": "none"}, "decomposition_in_the_gas": {"method": "Single points in Gaussian bases in our DFT code, on PBE0-D3(BJ) structures, for the single steps that a search with the learned potential OrbMol-v2 found likeliest. Saddles have transition-state theory's rates, and bonds that break without one a ceiling, from rejoining at every collision. The rates are for 10 Pa of the vapour in 100 Pa of N2, and are forward ones alone, so less is lost where the products rejoin. Surfaces, chains and routes of several steps aren't counted, and can be far faster. Against 5 measured rates of silanes' and aluminium alkyls' eliminations at high pressure, the rates were off by a mean factor of 18.1 in ωB97M-V, 19.8 in PBE0-D3(BJ) and 86.0 in r²SCAN-D4. As free-energy barriers, in ωB97M-V, 8 differences between them of over 0.2 eV (0.68 on average) were 29% off, and 100% had the right sign. So ωB97M-V missed our pass mark (tenfold, with differences under 50% off and 85% right in sign). No transition metal's rate was checked, nor the slowing at low pressure. These rates aren't in the simulation.", "Mo((CH3)3CN)2(N(CH3)2)2": {"fastest_at_400_°C": "Mo((CH3)3CN)2(N(CH3)2)2 → Mo(CH3C(CH3)N)((CH3)3CN)(N(CH3)2)2 + CH3", "log10 of a ceiling on the calculated channels' forward rate per second at 200, 300 and 400 °C": {"ωB97M-V": [-6.4, -2.9, 0.1], "PBE0-D3(BJ)": [-5.2, -2.0, 0.5], "r²SCAN-D4": [-5.2, -1.6, 1.5], "ωB97M(2)": [-6.3, -3.0, -0.6]}}, "Si2Cl6": {"fastest_at_400_°C": "Si2Cl6 → SiCl4 + SiCl2", "log10 of the calculated channels' forward rate per second at 200, 300 and 400 °C": {"ωB97M-V": [-7.2, -3.5, -1.0], "PBE0-D3(BJ)": [-7.7, -3.9, -1.3], "r²SCAN-D4": [-7.7, -4.0, -1.3], "ωB97M(2)": [-8.3, -4.4, -1.7], "CCSD(T)": [-8.8, -4.8, -2.1]}}, "H2": {"fastest_at_400_°C": "H2 → 2 H", "log10 of a ceiling on the calculated channels' forward rate per second at 200, 300 and 400 °C": {"ωB97M-V": [-39.8, -31.6, -25.8], "PBE0-D3(BJ)": [-38.0, -30.1, -24.5], "r²SCAN-D4": [-39.4, -31.3, -25.6], "ωB97M(2)": [-39.8, -31.6, -25.8], "CCSD(T)": [-40.2, -31.9, -26.1]}}}}, "simulated_growth": {"about": "Simulated every 25 °C. Growth is the metal's atoms a nm² in the last cycle, and counts from 0.15. It's unlimited, as in chemical vapour deposition, if it's over 30 or if a dose of the precursor by itself still deposits over a quarter as much after 200 to 1,900 s of it, on the shared steps, which lack any traps or routes that this cycle's add. That deposit may then still be changing, by tenfold or more. What one reactant deposits otherwise is named at about that share, and etching is a net loss of the metal. Such rates assume an endless supply of gas. Self-limited growth needn't be saturated, since the cycle may clear the residues that stop a reactant by itself. A window is where growth is self-limited, the metal's share of the deposit is within 9 at.% of the film's, the precursor doesn't go on depositing with its residues, and no foreign solid is named. One is named only if it's favoured at the end of every dose (in unlimited growth, of the precursor's), among the elements and the incomplete set of compounds, nearly all binary, that were calculated. The face also has to hold over one atom a nm² of each of its foreign elements, even if only in whole ligands, so a solid may be favoured within a window too. Of several, the one that gains most for each of its atoms is named, though another may be more stable. All four functionals put every checked deposition from a halide, a carbonyl or RuO4 too far uphill, by about half of its enthalpy's mean size, so a lack of growth, or etching, may be false even where they agree.", "doubt": "Any metal from the precursor by itself grows at this compound face's rates, though it would soon cover the face, so such growth may be false. The precursor's carbon has no sink in the model's main runs, so any that stays shuts the face, and limits the growth by assumption. A lack of deposition by the precursor alone, or a window's upper end, is therefore no sign that it's stable. In the other limit, if its carbon can also become graphite with no barrier, which may be too easy, the precursor alone first goes on depositing at 250 °C in rev-vdW-DF2. Only bare C atoms and chains become graphite, so any other fragments can jam the face, and delay that by over 100 K. In rev-vdW-DF2 at 325 °C a dose converts or removes nearly all of the main solid in the one layer within reach, so with a deeper reach it might go on. Near or below the simulated amounts of N*, DFT's layers rebuild the face or react, so their saturation is unsure, and a real face may go on reacting.", "rev-vdW-DF2": {"outcomes": {"50 to 225 °C": "no growth of Mo3Si, with solid Si3N4 favoured", "250 °C": "self-limited growth, off the film's composition, with solid Si3N4 favoured", "325 °C": "unlimited growth, off the film's composition, with solid C favoured; a dose converts or removes nearly all of the main solid within reach, so the amounts may depend on that assumed depth; the precursor by itself deposits more if its residues can form MoN", "350 °C": "unlimited growth, with solid C favoured; the precursor by itself deposits more if its residues can form MoN", "375 to 425 °C": "unlimited growth, off the film's composition, with solid C favoured; the precursor by itself deposits more if its residues can form MoN", "450 to 650 °C": "unlimited growth, off the film's composition, with solid C favoured; the precursor by itself deposits more if its residues can form MoC"}, "°C": [100, 150, 200, 250, 300, 350, 400], "Mo in a cycle": [0, 0, 0.027, 0.52, 4.0, 9.9, 93], "Si in a cycle": [0, 0.006, 0.053, 1.1, 4.9, 2.7, 2.9], "Mo from the precursor alone, with no sink for its carbon": [0.03, 0, 0, 0.087, 0.64, 5.3, 88], "the same if its residues can form solids": [0.019, 0, 0, 0.0056, 1.9, 18, 150], "Mo from the precursor alone, if its residues can form solids, and its carbon graphite, with no barrier": [0.024, 0, 0, 0.22, 4.8, 51, 450], "still_changing_in_the_last_cycle": "75 and 175 °C", "earlier_cycles_that_did_grow_where_the_last_doesn't,_if_ten_or_more": {"225 °C": 24}, "C left in broken ligands by its first dose": [3.0, 4.0, 3.4, 5.2, 6.1, 5.1, 3.0], "at_225_°C_where_the_cycles_give_no_growth": {"left_on_each_nm2": {"N*": 18, "Si*": 5.7}, "most_limiting_step": "2 N* → N2*, in the dose and purge of H2. Its barrier on the bare face is 1.23 eV. Made ten times faster both ways, it raises the growth a few cycles later from 0.11 to 0.65, the most of 32 tried that pile up no residue. Over the last 20 of 200 more cycles the mean growth is 0.65 with that haste, and 0.11 without."}}, "r²SCAN+rVV10": {"°C": [100, 150, 200, 250, 300, 350, 400], "Mo in a cycle": [0, 0, 0, 0, 0.058, 1.1, 4.2], "Si in a cycle": [0, 0, 0, 0.0059, 0.12, 2.2, 8.3], "Mo from the precursor alone, with no sink for its carbon": [0.026, 0, 0, 0, 0, 0.18, 1.1], "the same if its residues can form solids": [0.027, 0, 0, 0, 0, 0.33, 2.8], "Mo from the precursor alone, if its residues can form solids, and its carbon graphite, with no barrier": [0.027, 0, 0, 0, 0, 0.4, 5.1], "earlier_cycles_that_did_grow_where_the_last_doesn't,_if_ten_or_more": {"100 °C": 14}, "C left in broken ligands by its first dose": [6.0, 1.4, 1.2, 2.8, 4.7, 5.9, 6.3], "at_300_°C_where_the_cycles_give_no_growth": {"left_on_each_nm2": {"N*": 18, "Si*": 5.9}, "most_limiting_step": "2 N* → N2*, in the dose and purge of H2. Its barrier on the bare face is 1.28 eV. Made ten times faster both ways, it raises the growth a few cycles later from 0.058 to 0.38, the most of 31 tried that pile up no residue. Over the last 20 of 200 more cycles the mean growth is 0.38 with that haste, and 0.058 without."}}, "optB88-vdW": {"outcomes": {"50 °C": "no growth of Mo3Si, with solid C favoured", "75 to 250 °C": "no growth of Mo3Si, with solid Si3N4 favoured", "275 °C": "self-limited growth, off the film's composition, with solid Si3N4 favoured", "325 to 350 °C": "unlimited growth, off the film's composition, with solid Si3N4 favoured; the precursor by itself deposits more if its residues can form MoN", "375 °C": "unlimited growth, with solid C favoured; the precursor by itself deposits more if its residues can form MoN", "400 °C": "unlimited growth, off the film's composition, with solid C favoured; the precursor by itself deposits more if its residues can form MoN", "425 to 475 °C": "unlimited growth, off the film's composition, with solid Si3N4 favoured; the precursor by itself deposits more if its residues can form MoN", "500 °C": "unlimited growth, off the film's composition, with solid MoN favoured; the precursor by itself deposits more if its residues can form MoN", "525 to 575 °C": "unlimited growth, off the film's composition, with solid C favoured; the precursor by itself deposits more if its residues can form MoN", "600 to 650 °C": "unlimited growth, off the film's composition, with solid C favoured"}, "°C": [100, 150, 200, 250, 300, 350, 400], "Mo in a cycle": [0, 0, 0, 0.05, 1.1, 6.5, 23], "Si in a cycle": [0.06, 0, 0, 0.1, 2.2, 9.5, 2.7], "Mo from the precursor alone, with no sink for its carbon": [0.022, 0, 0, 0.0095, 0.26, 2.7, 22], "the same if its residues can form solids": [0.019, 0, 0, 0, 0.51, 5.6, 41], "Mo from the precursor alone, if its residues can form solids, and its carbon graphite, with no barrier": [0.026, 0, 0, 0.021, 0.53, 8.1, 57], "earlier_cycles_that_did_grow_where_the_last_doesn't,_if_ten_or_more": {"100 °C": 12}, "C left in broken ligands by its first dose": [0.86, 2.9, 0.43, 1.2, 2.9, 3.9, 1.0], "at_250_°C_where_the_cycles_give_no_growth": {"left_on_each_nm2": {"N*": 18, "Si*": 5.5}, "most_limiting_step": "2 N* → N2*, in the dose and purge of H2. Its barrier on the bare face is 1.29 eV. Made ten times faster both ways, it raises the growth a few cycles later from 0.05 to 0.38, the most of 29 tried that pile up no residue. Over the last 20 of 200 more cycles the mean growth is 0.38 with that haste, and 0.05 without."}}, "RPBE": {"outcomes": {"50 to 650 °C": "no growth of Mo3Si"}, "°C": [100, 150, 200, 250, 300, 350, 400], "Mo in a cycle": [0, 0, 0, 0, 0, 0, 0], "Si in a cycle": [0, 0, 0, 0, 0, 0, 0], "Mo from the precursor alone, with no sink for its carbon": [0, 0, 0, 0, 0, 0, 0], "Mo from the precursor alone, if its residues can form solids, and its carbon graphite, with no barrier": [0, 0, 0, 0, 0, 0, 0], "C left in broken ligands by its first dose": [0, 0, 0, 0, 0, 0, 0], "at_400_°C_where_the_cycles_give_no_growth": {"left_on_each_nm2": {}, "most_limiting_step": "Si2Cl6* → SiCl2SiCl3* + Cl*, in the dose and purge of Si2Cl6. Its barrier on the bare face is 0.13 eV. Made ten times faster both ways, it raises the growth a few cycles later from 1.7e-07 to 1.5e-06, the most of 6 tried that pile up no residue. Over the last 20 of 200 more cycles the mean growth is 1.5e-06 with that haste, and 1.7e-07 without."}}, "rev-vdW-DF2, if every adsorbate crowds every other": {"50 to 75 °C": "no growth of Mo3Si, with solid C favoured", "100 to 225 °C": "no growth of Mo3Si, with solid Si3N4 favoured", "250 to 275 °C": "self-limited growth, off the film's composition, with solid Si3N4 favoured; the precursor by itself deposits more if its residues can form MoN", "300 to 325 °C": "unlimited growth, off the film's composition, with solid C favoured; the precursor by itself deposits more if its residues can form MoN", "350 to 400 °C": "unlimited growth, off the film's composition, with solid Si3N4 favoured; the precursor by itself deposits more if its residues can form MoN", "425 °C": "unlimited growth, off the film's composition, with solid MoN favoured; the precursor by itself deposits more if its residues can form MoN", "450 to 500 °C": "unlimited growth, off the film's composition, with solid C favoured; the precursor by itself deposits more if its residues can form MoN", "525 to 600 °C": "unlimited growth, off the film's composition, with solid C favoured; the precursor by itself deposits more if its residues can form MoC", "625 to 650 °C": "unlimited growth, off the film's composition, with solid C favoured"}, "rev-vdW-DF2, if a metal atom can join or leave the film with one halogen, as at a kink": {"50 to 225 °C": "no growth of Mo3Si, with solid Si3N4 favoured", "250 °C": "self-limited growth, off the film's composition, with solid Si3N4 favoured", "275 to 300 °C": "self-limited growth, off the film's composition, with solid Si3N4 favoured; the precursor by itself deposits more if its residues can form MoN", "325 °C": "unlimited growth, off the film's composition, with solid C favoured; a dose converts or removes nearly all of the main solid within reach, so the amounts may depend on that assumed depth; the precursor by itself deposits more if its residues can form MoN", "350 °C": "unlimited growth, with solid C favoured; the precursor by itself deposits more if its residues can form MoN", "375 to 425 °C": "unlimited growth, off the film's composition, with solid C favoured; the precursor by itself deposits more if its residues can form MoN", "450 to 650 °C": "unlimited growth, off the film's composition, with solid C favoured; the precursor by itself deposits more if its residues can form MoC"}}, "one_simulated_cycle": {"about": "Cycle 53 of rev-vdW-DF2's simulation at 275 °C, on each nm². Only the largest amounts are given.", "doses": [{"dose": "Mo((CH3)3CN)2(N(CH3)2)2", "gases_given_off_less_taken_up": {"H2(g)": 8.6, "CH3C(CH2)CH3(g)": 4.5, "CH3NCH2(g)": 2.5, "Mo((CH3)3CN)2(N(CH3)2)2(g)": -2.3, "HCN(g)": 2.0, "N2(g)": 0.41}, "left_after_its_purge": {"N*": 14, "Si*": 1.3, "C2*": 1.1}, "change_in_solids": {"MoSi2(s)": -0.9, "Mo5Si3(s)": 0.63}}, {"dose": "Si2Cl6", "gases_given_off_less_taken_up": {"SiCl4(g)": 4.4, "Si2Cl6(g)": -4.1, "N2(g)": 0.62, "SiCl2(g)": 0.11, "HCl(g)": 0.015}, "left_after_its_purge": {"N*": 13, "Cl*": 6.2, "C2*": 1.1, "SiCl3*": 0.068}, "change_in_solids": {"MoSi2(s)": 3.4, "Mo5Si3(s)": -0.68}}, {"dose": "H2", "gases_given_off_less_taken_up": {"HCl(g)": 6.5, "H2(g)": -4.4, "HCN(g)": 1.9, "N2(g)": 0.3, "C2H4(g)": 0.074, "CH4(g)": 0.021}, "left_after_its_purge": {"N*": 10, "Si*": 1.4}, "change_in_solids": {"MoSi2(s)": -0.9, "Mo5Si3(s)": 0.18}}]}, "simulated_window_up_to_400_°C": {"rev-vdW-DF2": "none", "r²SCAN+rVV10": "none", "optB88-vdW": "none", "RPBE": "none", "agreement": "No functional has one.", "rev-vdW-DF2, if every adsorbate crowds every other": "none", "rev-vdW-DF2, if a metal atom can join or leave the film with one halogen, as at a kink": "none", "self-limited growth, without the window's other conditions": {"rev-vdW-DF2": "250 to 300 °C", "r²SCAN+rVV10": "325 to 375 °C", "optB88-vdW": "275 to 300 °C", "RPBE": "none"}}}